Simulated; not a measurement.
{"property": "core-level binding energies and their shifts (XPS)", "surface": "bare monoclinic ZrO₂(-111)", "species": "SiMe3(NMe2) ((dimethylamino)trimethylsilane), adsorbed whole. Its N is bonded to 1 Zr of the surface.", "structure_from": "r²SCAN+rVV10 in our DFT code relaxed it, after a search with a learned potential. It's the lowest structure found in which the adsorbate stays whole, and its reactions, which may lead lower, weren't searched for. In that functional it lies at -1.34 eV from the clean slab and the free adsorbate.", "series": ["Core levels after adsorption of trimethylsilyl compounds, Me3SiX, on bare monoclinic ZrO₂(-111), changing the group X", "Core levels after adsorption of SiMe3(NMe2) on bare oxides, changing the oxide", "Core levels after adsorption of SiMe3(NMe2) on monoclinic ZrO₂(-111), changing how the surface is ended"], "slab": "The slab was cut from the bulk crystal, with 3 trilayers, of which the lowest is held. Its back is bare and relaxed. Here its cell has 72 O, 36 Zr, Si, 5 C, 15 H and N in all, on 1.33 nm², which makes 0.75 of the added species per nm².", "definition": "A binding energy is the energy that takes one electron out of that atom's core shell, with the other electrons relaxed and the nuclei held, as in the main line of an X-ray photoelectron spectrum (XPS). It counts from the clean face's vacuum level, with the substrate's own lines held where they are on the clean face, as spectra are aligned in practice. A measured spectrum counts from the sample's Fermi level, and so lies several eV lower, so it's the distances between the lines here, the substrate's included, that compare with one. A shift is this line less the other, so that a positive one is a higher binding energy. Its initial-state part is the change in the depth of the shell's Kohn–Sham level without a hole, and its final-state part is the rest, which is negative where the hole is better screened. Satellites, multiplets and vibrations are left out.", "method": "Plane-wave PAW DFT in VASP 6.6.1, in r²SCAN, HSE06 and PBEsol, all on that one structure, with a cutoff of 450 eV, real-space projectors, Gaussian smearing of 0.05 eV, the Γ point, and the Coulomb kernel cut off across the vacuum. The PAW files are O, Zr_sv, Si_GW, C, H and N_GW. Each energy is the difference of two self-consistent total energies, with and without the hole (ΔSCF). The hole is spherical and has no spin, and the rest of the core is frozen. The runs have no spin. The electron leaves the slab. Our own classical correction turns the thin slab, with a hole in every cell, into a thick solid with one hole. It treats the hole as a charge in a layered dielectric (after Komsa and Pasquarello, Phys. Rev. Lett. 110, 095505, 2013), whose permittivity is the slab's own answer to a field in r²SCAN. With a hole the bands' fillings are held, with few or no empty bands, so VASP's warnings of too few bands and of their order are expected. The energy is minimised until a step gains under 3 meV, or for at most 16 steps (twice, if those still gain over 30), in PBEsol from the ground state's orbitals, and then in each other functional from the last one's. That aims at the state which grows out of the ground state, though where the hole pulls an empty level down, electrons can drift into it. Charges are Bader's, from critic2, and count the hole's own. They're only a rough guide to a shift, since a hole makes its atom's basin swell, and the border between two atoms of one element moves easily. So a species' gain of Bader electrons overstates what the hole draws from the slab, most of all where its atom is bonded to the surface. A bond here is a distance within about 0.4 Å of the sum of two covalent radii.", "scale": "The calculation gives only differences, so each functional is made to match one measured line of each element, which no shift depends on: Si 2p3/2 at 107.1 eV in SiH4 gas (our estimate from the 107.3 eV that Ozaki et al., 2016 give for Si 2p, which we take for the doublet's centre); N 1s at 405.52 eV in NH3 gas (as given by Jana and Herbert, 2023); C 1s at 290.84 eV in CH4 gas (as given by Wang and Chong, 2025); Zr 3d5/2 at 178.8 eV from the Fermi level in zirconium (as given by the X-Ray Data Booklet), with HSE06 made to match r²SCAN on ZrCl4 gas instead; O 1s at 539.9 eV in H2O gas (as given by Ozaki et al., 2016). ", "known_errors": "Our lab check was on OH, water and small molecules on oxides, half of them on TiO₂. r²SCAN missed 14 measured shifts between two lines of one element in one sample by 0.30 eV on average, or 11% of their mean size (HSE06 by 0.31 eV and PBEsol by 0.29 eV), and by 1.1 at most, and had the right sign in 14 of the 14 of 0.2 eV or more. It missed 4 distances between lines of unlike elements by 0.34 eV on average, or 0.16% (HSE06 by 0.26 eV and PBEsol by 0.53 eV), and by 0.5 at most. That met our own marks. It had no case like this one, with such a species on this sort of substrate, so these values' errors may be larger. A transition metal's own line in a compound is less sure: r²SCAN missed 6 measured shifts of Ti, Cr, Fe and Co between gases by 0.45 eV on average, or 18% (HSE06 by 0.30 eV). The scale of Zr is set in a metallic crystal, and carries over to other materials less well. On such scales r²SCAN's binding energies of gases were off from measurements by -0.1 to +0.1 eV for Sn, -1.2 to -0.3 eV for Ti, -1.1 to -0.3 eV for Cr, +0.3 to +0.4 eV for Fe and +0.2 to +0.9 eV for Co (at most 0.3%), and no other element was tested. A distance between such a line and another element's has that error too, and shifts between like compounds should be surer. On the molecules by which we chose the PAW files, r²SCAN's shifts differed on average from those of all-electron PySCF, whose whole core relaxes, by 0.18 eV for Si (7%; 6 molecules; 0.11 eV in the final-state part alone), 0.04 eV for N (1%; 8 molecules; 0.02 eV in the final-state part alone), 0.05 eV for C (1%; 10 molecules; 0.03 eV in the final-state part alone), 0.05 eV for Zr (2%; 4 molecules; 0.05 eV in the final-state part alone) and 0.03 eV for O (2%; 8 molecules; 0.05 eV in the final-state part alone). In tests on a few insulators and semiconductors, a line moved by 0.03 eV on average and 0.16 at most with the holes twice as far apart, at the same coverage (21 holes, in PBEsol); by 0.03 eV on average and 0.10 at most with a thicker slab (9 holes, in PBEsol); by 0.01 eV on average and 0.08 at most with a finer k-mesh (15 holes, in PBEsol); by 0.03 eV on average and 0.13 at most with a cutoff of 600 eV and exact projectors (9 holes, in r²SCAN). Between our thin slabs of one compound, the distance of the substrate's own lines from each other varies by up to about 0.4 eV (0.7 in SrTiO₃). No shift of a surface species from a free molecule was checked against measurements, and such a one also has the error of the face's vacuum level. The lines are for this coverage, and include the field of the species in the other cells. In three PBEsol tests outside metals, a quarter of the coverage moved a line by 0.14 to 0.37 eV, or 14 to 27% of the species' change to the vacuum level. A line also depends on its structure: bonds 0.02 Å shorter moved one molecule's Hf 4f by 0.22 eV.", "substrate": {"about": "Its own lines are of a hole on one atom near the clean slab's middle, which is only 4 Å under its outermost atoms, moved by their initial-state shifts to the mean of that element's atoms there.", "binding_energy_eV": {"Zr 3d5/2": {"r²SCAN": 186.73, "HSE06": 186.76, "PBEsol": 186.43}, "O 1s": {"r²SCAN": 535.15, "HSE06": 535.18, "PBEsol": 535.34}}, "standard_deviation_of_those_atoms'_levels_in_r²SCAN_eV": {"Zr": 0.09, "O": 0.29}, "electronic_permittivity_in_the_slab's_middle_in_r²SCAN": 4.9, "change_of_the_vacuum_level_from_the_clean_face's_in_r²SCAN_eV": -0.79}, "lines": [{"line": "Si 2p3/2", "atom": "Si1", "which_is": "Si in SiMe3(NMe2), bonded to N and 3 C", "atoms_like_it_with_itself": 1, "bond_lengths_ang": {"N": [1.81], "C": [1.86, 1.87, 1.87]}, "height_over_the_clean_face's_outermost_heavy_atom_ang": 2.6, "binding_energy_eV": {"r²SCAN": 106.11, "HSE06": 106.15, "PBEsol": 106.08}, "shifts": [{"from": "free SiMe3(NMe2)'s Si bonded to N and 3 C", "eV": {"r²SCAN": 0.26, "HSE06": 0.27, "PBEsol": 0.22}, "initial-state_part_in_r²SCAN_eV": 1.31, "final-state_part_in_r²SCAN_eV": -1.05}], "in_r²SCAN": {"bader_charge_without_and_with_the_hole_e": [2.84, 2.03], "species'_gain_of_bader_electrons_with_the_hole": 0.1, "correction_for_the_hole's_images_already_included_eV": 2.81}}, {"line": "N 1s", "atom": "N2", "which_is": "N in SiMe3(NMe2), bonded to 2 C and Si, and to Zr of the surface", "atoms_like_it_with_itself": 1, "bond_lengths_ang": {"C": [1.48, 1.49], "Si": [1.81], "surface Zr": [2.56]}, "height_over_the_clean_face's_outermost_heavy_atom_ang": 1.7, "binding_energy_eV": {"r²SCAN": 404.21, "HSE06": 404.29, "PBEsol": 404.34}, "shifts": [{"from": "free SiMe3(NMe2)'s N bonded to 2 C and Si", "eV": {"r²SCAN": 0.48, "HSE06": 0.52, "PBEsol": 0.45}, "initial-state_part_in_r²SCAN_eV": 1.87, "final-state_part_in_r²SCAN_eV": -1.39}], "in_r²SCAN": {"bader_charge_without_and_with_the_hole_e": [-1.48, -1.31], "species'_gain_of_bader_electrons_with_the_hole": 0.14, "correction_for_the_hole's_images_already_included_eV": 2.71}}, {"line": "C 1s", "atom": "C3", "which_is": "C in SiMe3(NMe2), bonded to 3 H and Si", "atoms_like_it_with_itself": 3, "bond_lengths_ang": {"H": [1.09, 1.09, 1.09], "Si": [1.87]}, "height_over_the_clean_face's_outermost_heavy_atom_ang": 4.4, "binding_energy_eV": {"r²SCAN": 289.83, "HSE06": 289.87, "PBEsol": 289.85}, "shifts": [{"from": "free SiMe3(NMe2)'s C bonded to 3 H and Si (the one at 289.62 eV in r²SCAN, 1.88 Å from its heavy neighbour)", "eV": {"r²SCAN": 0.21, "HSE06": 0.22, "PBEsol": 0.17}, "initial-state_part_in_r²SCAN_eV": 1.08, "final-state_part_in_r²SCAN_eV": -0.87}], "in_r²SCAN": {"bader_charge_without_and_with_the_hole_e": [-0.67, -1.38], "species'_gain_of_bader_electrons_with_the_hole": 0.09, "range_of_the_like_atoms'_initial-state_shifts_from_this_one_eV": [-0.22, 0.23], "correction_for_the_hole's_images_already_included_eV": 3.03}}, {"line": "C 1s", "atom": "C4", "which_is": "C in SiMe3(NMe2), bonded to 3 H and N", "atoms_like_it_with_itself": 2, "bond_lengths_ang": {"H": [1.09, 1.09, 1.1], "N": [1.49]}, "height_over_the_clean_face's_outermost_heavy_atom_ang": 2.3, "binding_energy_eV": {"r²SCAN": 290.68, "HSE06": 290.71, "PBEsol": 290.64}, "shifts": [{"from": "free SiMe3(NMe2)'s C bonded to 3 H and N", "eV": {"r²SCAN": -0.48, "HSE06": -0.46, "PBEsol": -0.51}, "initial-state_part_in_r²SCAN_eV": 0.73, "final-state_part_in_r²SCAN_eV": -1.21}], "in_r²SCAN": {"bader_charge_without_and_with_the_hole_e": [0.3, -0.82], "species'_gain_of_bader_electrons_with_the_hole": 0.11, "range_of_the_like_atoms'_initial-state_shifts_from_this_one_eV": [0.0, 0.34], "correction_for_the_hole's_images_already_included_eV": 2.74}}, {"line": "Zr 3d5/2", "atom": "Zr5", "which_is": "surface Zr bonded to 6 O, and to N of the species", "atoms_like_it_with_itself": 1, "bond_lengths_ang": {"O": [2.0, 2.08, 2.12, 2.26, 2.31, 2.32], "species N": [2.56]}, "height_over_the_clean_face's_outermost_heavy_atom_ang": -0.8, "binding_energy_eV": {"r²SCAN": 186.62, "HSE06": 186.65, "PBEsol": 186.3}, "shifts": [{"from": "the substrate's own line", "eV": {"r²SCAN": -0.11, "HSE06": -0.11, "PBEsol": -0.12}, "initial-state_part_in_r²SCAN_eV": -0.13, "final-state_part_in_r²SCAN_eV": 0.02}], "in_r²SCAN": {"bader_charge_without_and_with_the_hole_e": [2.64, 2.67], "correction_for_the_hole's_images_already_included_eV": 2.33}}], "agreement_of_the_functionals": {"shifts_whose_sign_they_agree_on": 5, "shifts_whose_sign_they_disagree_on": 0, "their_mean_span": "0.05 eV, or 15% of the shifts' mean size"}, "clean_face's_top_atoms'_binding_energies_in_r²SCAN_eV": ["Zr bonded to 6 O, 1.4 Å deep: 186.75", "Zr bonded to 7 O, 1.4 Å deep: 186.50"], "structure": {"about": "In Å, with z along the outward normal. The atoms with lines are numbered, and the rest of the species and the slab's nearest atoms follow.", "cell_ang": [[11.97, 0.0, 0.0], [-4.981, 11.115, 0.0], [0.0, 0.0, 24.0]], "atoms": ["Si1 0.00 0.00 0.00", "N2 -0.97 -1.25 -0.88", "C3 -0.61 0.08 1.77", "C4 -0.65 -2.58 -0.30", "Zr5 -0.48 -1.41 -3.38", "C 1.80 -0.48 -0.05", "H 2.07 -0.84 -1.04", "H 2.41 0.39 0.20", "H 2.03 -1.27 0.66", "C -0.22 1.73 -0.70", "H -0.03 2.45 0.09", "H -1.23 1.92 -1.07", "H 0.53 1.94 -1.46", "H -1.61 0.49 1.84", "H 0.06 0.74 2.33", "H -0.60 -0.89 2.27", "C -2.42 -1.02 -0.69", "H 0.39 -2.83 -0.50", "H -1.27 -3.33 -0.79", "H -0.85 -2.61 0.78", "H -2.70 -0.02 -1.01", "H -2.72 -1.17 0.35", "H -2.98 -1.74 -1.29", "O 1.14 -2.29 -2.61", "O 0.43 -2.23 -5.07", "O 0.82 0.27 -3.50", "O -1.64 0.51 -3.12", "O -1.71 -3.34 -3.14", "O -2.35 -1.34 -4.74", "Zr -0.43 2.05 -3.77", "O 1.61 2.60 -3.75", "O -4.59 1.40 -2.62", "O -1.04 4.12 -3.15", "Zr -3.57 -2.91 -4.05", "O -4.72 -1.10 -3.75", "Zr 2.14 -3.13 -4.07", "Zr -3.51 0.57 -4.08", "Zr 2.75 0.80 -4.05", "O 4.61 0.39 -3.13", "O -5.27 -6.01 -2.61"]}, "run_times": ["the ground state of a slab in VASP, in PBEsol and then r²SCAN and then HSE06, with its answer to a field (130 atoms): 3,008 s on 16 vCPUs (AMD EPYC).", "a core hole of a slab in VASP, in PBEsol and then r²SCAN and then HSE06, 5 runs (130 atoms): 1,473 to 2,195 s each on 16 vCPUs (AMD EPYC, Intel Xeon)."]}